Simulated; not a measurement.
{"formula": "Sr2CoTaO6", "space_group": "Fm-3m", "property": "point defect", "of": {"defect": "N on O's site"}, "method": {"name": "r²SCAN supercell at one k-point, searched from several starting structures in PBEsol, corrected for its size, and set against HSE06's band edges", "program": "VASP 6.6.1, with our DFT code for the band edges and the permittivity, and pydefect 0.10.1 for the correction", "known_error": "Twenty-four acceptors' levels were 0.26 eV from measured ones on average, and mostly too deep; formation energies were 0.5 eV off for Schottky and Frenkel pairs, nearly all in halides, and a like calculation of neutral oxygen vacancies was 0.8 eV off."}, "notes": ["Charges from +1 to −1 were calculated, in a supercell of 60 atoms whose images lie 9.5 Å apart. There, at one mean-value k-point, away from Γ, VASP relaxed ten defect structures with PBEsol, and then, with r²SCAN, the best at each charge that the defect held. A relaxation stops, often at its first step in the second functional, once it is predicted to gain under 4 meV more in the first or 8 meV in the second, and that gain is counted. One that runs out of steps may have up to 50 meV left. The size correction (after Kumagai and Oba) uses a static permittivity of 21.", "N₂ and O₂ are taken as no richer than at 1000 K and 1 bar, and all else is at 0 K.", "The remaining notes are on the crystal's structure and ground state.", "The gap in r²SCAN is typically 20 to 30% too narrow, by our tests."], "caution": "Some of these results are doubtful; see the notes after them.", "values": {"host_band_gap_eV": 3.98, "stable_charges": null, "transition_levels": [{"charges": "+1/0", "above_valence_band_eV": null, "below_conduction_band_eV": null}, {"charges": "0/-1", "above_valence_band_eV": null, "below_conduction_band_eV": null}], "formation_energy_with_fermi_level_at_valence_band_top_eV": {"+1": null, "0": null, "-1": 5.32}, "formation_energy_with_fermi_level_in_mid_gap_eV": null, "growth_for_these_energies": {"favours_the_defect": "most", "chemical_potentials_from_elements_at_0_K_eV": {"N": -1.03, "O": -2.48}, "in_equilibrium_with": ["elemental Co", "N₂ gas at 1000 K and 1 bar", "solid Sr₅Ta₄O₁₅ from the Materials Project", "solid Sr₄CoTaO₈ (structure by analogy)"]}, "unpaired_electrons": {"+1": 2, "0": 1, "-1": 0}}, "structure": {"cell": {"a": 7.765}, "sites": [["Sr", "8c", 0.25, 0.25, 0.25], ["Co", "4a", 0, 0, 0], ["Ta", "4b", 0.5, 0.5, 0.5], ["O", "24e", 0.2461, 0, 0]], "relaxed_in": "r²SCAN", "starting_structure": "a calculated one from the Open Quantum Materials Database"}, "ground_state": {"method": "r²SCAN", "program": "our DFT code", "energy_above_hull_meV_per_atom": 0, "magnetic_order": "none"}, "notes_on_the_results": {"notes": ["Aligned by the mean electrostatic potential, HSE06's valence-band top lies 1.56 eV below r²SCAN's, and its conduction-band bottom 0.79 eV above r²SCAN's, whose gap is 1.62 eV with the supercell's settings. These values leave out spin–orbit coupling, which narrows the ground state's gap by 0.03 eV. Unless it is said below, a deep level stays put while those edges move, so its depth changes by that edge's shift.", "At a charge of −1, it has 1 Co at 1.86 Å, 1 Ta at 1.87 Å and 4 Sr at 2.74 Å, where O had 1 Co at 1.91 Å, 1 Ta at 1.97 Å and 4 Sr at 2.75 Å. At a charge of 0, with one unpaired electron and 71% of the atoms' spin on one N and one Co, it has 1 Co at 1.79 Å, 1 Ta at 2.01 Å and 4 Sr at 2.77 to 2.80 Å, where O had 1 Co at 1.91 Å, 1 Ta at 1.97 Å and 4 Sr at 2.75 Å. At a charge of +1, with two unpaired electrons and 78% of the atoms' spin on one N and one Co, it has 1 Co at 1.71 Å, 1 Ta at 2.18 Å and 4 Sr at 2.82 Å, where O had 1 Co at 1.91 Å, 1 Ta at 1.97 Å and 4 Sr at 2.75 Å.", "The following capture's numbers are only for information, and aren't settled, since the energy of one of its two charges isn't. At a charge of −1 the defect can capture a hole from the valence-band top, which frees 2.17 eV. The energy that the atoms then give to phonons is uncertain, since before they move the captured carrier may lie partly in a band, so it isn't given, and nor is what follows from it. Any error in HSE06's gap passes into these energies. The hole is taken from its band's edge, though by this method it first traps itself in this crystal, by 0.30 eV, which would lower the zero-phonon line by as much.", "This method gives each carrier all of its band edge's move from r²SCAN to HSE06, or none of it, though a carrier may really take a part. Carriers that several atoms near the defect share are given none, which may leave the calculated state too low at a charge of +1 and 0. So the energy at a charge of +1 or 0 turns on that, and isn't settled. That leaves the list of stable charges and the levels (+1/0) and (0/−1) unsettled.", "These numbers aren't settled, and are only for information. The charges that came out stable are +1, 0 and −1. With the Fermi level at the valence-band top, the formation energy came out at 1.20 eV at a charge of +1 and 3.15 eV at 0. Counted from the valence-band top, the runs put the level (+1/0) at 1.94 eV and the level (0/−1) at 2.17 eV. In mid-gap the formation energy came out at 3.15 eV.", "Each charge's spin was chosen at a k-point that splits degenerate levels, and in PBEsol unless another came close there, so a higher one may be the true one. Only the nearest neighbours are listed, so longer bonds may be left out. The host's Co may turn high-spin beside a defect, which wasn't sought, so lower states may have been missed. HSE06 may make the gap of a non-magnetic compound of Co far too wide, as it does pyrite's by over 1 eV, so levels may lie nearer one edge or both than is given. The edges' error also passes into the formation energies of charged states, and of those with a shallow or localised carrier."]}, "run_times": {"this_property": ["Our DFT code, r²SCAN single point (10 atoms, 5×5×5 k-mesh): 5 s on 4 vCPUs (AMD EPYC).", "Our DFT code, HSE06 single point with band energies (10 atoms, 5×5×5 k-mesh, bands at 1 k-point): 11 s on 16 vCPUs (AMD EPYC).", "Our DFT code, r²SCAN single point with band energies (10 atoms, 6×6×6 k-mesh, bands at 4 k-points): 6 s on 4 vCPUs (AMD EPYC).", "Our DFT code, r²SCAN DFPT Γ-point phonons, permittivity and Born charges with their ground state (10 atoms, 5×5×5 k-mesh, further k-points of its own for the field's response): 27 s on 16 vCPUs (AMD EPYC).", "pydefect, finite-size charge corrections, 16 runs: 2 to 4 s each on 4 vCPUs (AMD EPYC), summing to 44 s.", "Its runs, timed or not, include those on the perfect crystal, and any on an element, but not those behind its hull of competing phases."]}}